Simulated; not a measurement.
{"property": "binding of a point defect to a dislocation", "host": "AlSb", "host_structure": "zinc-blende", "dislocation": "30° Shockley partial", "burgers_vector": "1/6⟨112⟩, 2.52 Å long", "line": "⟨110⟩", "glide_plane": "{111}", "core": "Al core", "form": "glide set, with its core atoms paired along the line", "defect": "interstitial Ni", "series": ["Interstitials at the 30° Shockley partial (Al core) in AlSb, by defect", "Interstitial Ni at the dislocations of AlSb, by dislocation"], "definition": "The defect's energy in the perfect crystal less that at its best place found at the core, each over the same cell without it, so that a positive value means attraction. The defect is defined by the atoms added and removed, and may take any shape. The main value has the Fermi level at the middle of each method's own gap, and on each side the charge that HSE06 makes stable there, among those found. The cores' own bands keep their filling.", "cell": "A periodic cell of 576 atoms, 17.5 Å long along the line, has two straight dislocations of opposite sign, joined by a ribbon of intrinsic stacking fault. Each lies 21 Å from the nearest other, and the cell was strained to cancel its mean stress, except along the line. The two cores are chemically unlike, and can carry opposite charges, which shifts each one's electrostatic potential. One dislocation takes the defect.", "method": "Plane-wave PAW DFT in our DFT code, at 0 K, with no vibrations or spin–orbit coupling. Every run has a cutoff of 330 eV (the middle of its fade, and below the program's default for many elements), with our DFT code's larger frozen core for Sb, and Gaussian smearing of 0.01 eV. r²SCAN relaxed the structures, at its own lattice. The values in HSE06 and a dielectric-dependent r²SCAN hybrid (9.7% exact exchange, which is 1/ε∞ in r²SCAN) are single points on those. Each supercell's energy follows our DFT code's search for lower electronic states, magnetic ones included. The reference is a perfect supercell of 576 atoms with the same length along the line. Forces are under 0.02 eV/Å, at the k-point (¼, ¼, ¼). Charged cells have Kumagai and Oba's correction, with r²SCAN's static permittivity (a mean of 11.6), and the two cells are aligned by the potential at the atoms farthest from the cores. A charge counts only where our own test finds its carriers bound to the defect, and not spread through the cell or along a core. A carrier that only a hybrid's own relaxation would trap is missed.", "search": "At the core the learned potential PET-OMat made 96 relaxations, from unlike hollows and other places and from random leaps. At each charge of the main search another learned potential relaxed 76 starts. In 152 more in all, the interstitial had changed places with a near atom. DFT relaxed 19 structures: the lowest of those, and at other charges its own lowest. The perfect crystal was searched likewise, with 17 in DFT.", "known_errors": "This kind of calculation missed its small check against measurements. In Si, r²SCAN binds neutral O 44% and neutral B 90% more strongly than measured, and neutral Au 53% more weakly, though measurements average over sites. A weaker check of sites, mostly against images of nitride alloys, passed with 9 of 10: in eight cases in GaN, AlN and diamond (four from one experiment) r²SCAN puts the solute on the observed side of the core, as its size alone would, and in GaN it picks the dislocation that gathers more Al, but not the one that gathers more Mg. Binding energies in other hosts, and the charge levels, are unchecked. In 15 repeats, a cell with 1.8 times the atoms changed r²SCAN's binding by 0.025 eV (3%) on average, and by up to 0.08 eV (20%) for a charged dopant in GaAs. In 5, a longer line changed it by 0.016 eV (1%) on average. In 29 random cases, two searches from different seeds, one twice as wide and neither with exchanges of atoms, gave main values within 0.05 eV in 25. For a vacancy and an interstitial in SiC they differed by 0.6 and 0.7 eV (19 and 66%). In 6 cases the energy at some charge differed by over 0.1 eV, so the other charges and the levels are less sure. On 67 bindings in 14 semiconductors, r²SCAN in VASP differed by 0.024 eV (2%) on average, and at most by 0.18 eV (43%), for Cu in InP. That leaves out five in which VASP ended in another spin state, and those in which it gave no value. In 58 tests of r²SCAN, PBEsol and RPBE on small cells, these settings gave forces within 0.5% of those at 600 eV with the default cores.", "charge": {"at_the_core": 0, "in_the_perfect_crystal": 0}, "binding_energy_eV": {"r²SCAN": 0.57, "HSE06": 0.42, "dielectric-dependent r²SCAN hybrid": 0.53}, "agreement": "All find attraction. They span 0.15 eV, or 30% of their mean size.", "by_charge": {"+2": {"r²SCAN at the core": "4 Al + 4 Sb at 2.37–2.91 Å, 0.0 μB, but not stable while the clean core is neutral, so the core itself may hold these carriers", "r²SCAN in the perfect crystal": "leaves holes in a band"}, "+1": {"r²SCAN at the core": "4 Al + 3 Sb at 2.33–2.87 Å, 1.0 μB", "r²SCAN in the perfect crystal": "3 Sb + 3 Al at 2.54–2.62 Å, 1.0 μB", "binding_eV": {"r²SCAN": 1.06, "HSE06": 0.84}}, "0": {"r²SCAN at the core": "4 Al + 3 Sb at 2.28–2.78 Å, 0.0 μB", "r²SCAN in the perfect crystal": "3 Al + 3 Sb at 2.51–2.61 Å, 0.0 μB", "binding_eV": {"r²SCAN": 0.57, "HSE06": 0.42}}, "−1": {"r²SCAN at the core": "not calculated", "r²SCAN in the perfect crystal": "4 Al + 3 Sb at 2.39–2.66 Å, 1.0 μB"}, "−2": {"r²SCAN at the core": "changes the other dislocation's bonds, probably by passing carriers to it", "r²SCAN in the perfect crystal": "4 Al + 3 Sb at 2.30–2.68 Å, 0.0 μB"}}, "charge_levels": {"about": "Transitions between the charges that count, in eV above the perfect crystal's valence edge, so with no shallow, hydrogen-like ones. HSE06 has only the charges that r²SCAN makes stable, or nearly so, in or near its gap, at the core or in the crystal. The core's are given only within the window in which the clean core stays neutral, as judged by the clean array's bands and by opening a bond to trap two carriers.", "r²SCAN": {"crystal's_gap": 1.52, "in_the_perfect_crystal": {"+1/0": 0.06, "0/−2": 1.3}, "window": [0.14, 1.0], "at_the_core": {"+1/0": 0.55}, "binding_eV_with_the_Fermi_level_at_the_window's_ends": [0.98, 0.57]}, "HSE06": {"crystal's_gap": 1.79, "in_the_perfect_crystal": {"+1/0": 0.45, "0/−2": 1.6}, "window": [0.28, 1.35], "at_the_core": {"+1/0": 0.87}, "binding_eV_with_the_Fermi_level_at_the_window's_ends": [0.84, 0.42]}}, "by_place": {"about": "r²SCAN's binding at each unlike place that it relaxed, with the charge 0 there and in the perfect crystal.", "columns": ["x from the core's middle (Å)", "y", "the clean site's volume (% over the crystal's)", "nearest atoms", "binding (eV)"], "rows": [[-1.5, 1.5, -2.6, "4 Al + 3 Sb at 2.28–2.78 Å", 0.57], [-1.4, -0.9, 0.0, "4 Al + 2 Sb at 2.36–2.68 Å", 0.51], [0.2, -1.9, 2.7, "3 Al + 3 Sb at 2.41–2.67 Å", 0.46], [1.8, 1.4, -1.5, "3 Al + 2 Sb at 2.28–2.61 Å", 0.35], [-2.4, -5.4, 2.5, "3 Al + 3 Sb at 2.46–2.63 Å", 0.18], [-4.6, -0.3, 0.6, "3 Al + 3 Sb at 2.44–2.66 Å", 0.18]]}, "structures_in_r²SCAN": {"about": "Of the main states. Atoms are given in Å from the guest, with z along the line, and at the core y normal to {111}. The crystal's nearest neighbours are 2.68 Å apart. An interstitial's clean site is the six nearest atoms of the clean cell. A Löwdin charge depends on its basis, and suits only a comparison of the two places.", "clean_core": {"period_ang": 8.74, "in_8.74_ang_of_line": {"rings_of_3_4_5_or_7_atoms": {"5": 3}, "atoms_without_their_four_usual_neighbours": {"Al bonded to 1 Al and 3 Sb": 2}}, "shortest_and_longest_bonds_ang": {"Al–Sb": [2.63, 2.77], "Al–Al": [2.62, 2.62]}, "least_and_greatest_bond_angle_deg": [86, 129]}, "at_the_core": {"ang_from_the_core's_middle": 2.1, "side": "the extra half-plane's (compressed)", "clean_site's_Voronoi_volume_percent_over_the_crystal's": -2.6, "electron's_potential_energy_at_the_clean_site_over_the_far_atoms'_eV": 0.44, "nearest_atoms": "4 Al + 3 Sb at 2.28–2.78 Å", "host_atoms_that_moved_over_0.3_bonds": 0, "Lowdin_charge_e": 0.47, "moment_added_to_the_cell_muB": 0.0, "atoms": ["Ni 0.00 0.00 0.00", "Al 1.62 -1.06 -1.21", "Al 1.34 -0.81 1.74", "Al -1.79 -1.33 0.92", "Al 0.42 2.36 0.62", "Sb -2.10 1.41 0.66", "Sb -0.78 -2.19 -1.45", "Sb 1.52 1.57 -1.72", "Sb 1.66 1.61 2.82", "Sb -0.55 -2.18 3.15", "Al -1.95 -1.24 -3.65", "Al -3.36 2.32 -1.51", "Sb -2.13 1.43 -3.70", "Al 0.33 2.39 -3.91", "Sb 3.70 -2.09 2.13"]}, "in_the_perfect_crystal": {"nearest_atoms": "3 Al + 3 Sb at 2.51–2.61 Å", "host_atoms_that_moved_over_0.3_bonds": 0, "Lowdin_charge_e": 0.4, "moment_added_to_the_cell_muB": 0.0, "relaxation_volume_from_the_cell's_pressure_ang3": 1.8, "atoms": ["Ni 0.00 0.00 0.00", "Al -2.47 0.46 0.00", "Al 1.24 0.46 -2.14", "Al 1.24 0.46 2.14", "Sb -1.28 -0.51 2.22", "Sb -1.28 -0.51 -2.22", "Sb 2.56 -0.51 0.00", "Al 0.00 4.01 0.00", "Sb -2.52 3.14 0.00", "Sb 1.26 3.14 -2.19", "Sb 1.26 3.14 2.19", "Sb 0.00 -4.04 0.00", "Al -1.26 -3.18 -2.19", "Al -1.26 -3.18 2.19", "Al 2.53 -3.18 0.00"]}}, "run_times": ["r²SCAN relaxation of the host alone in the dipole's cell, with a search for lower electronic states, in our DFT code (576 atoms): 37 s on one H100.", "a search of a defect's sites and shapes, with the learned potential PET-OMat, 2 runs (576 atoms): 169 to 306 s each on 16 vCPUs (AMD EPYC).", "r²SCAN relaxation of the defect in the dipole's cell, with a search for lower electronic states, in our DFT code, 19 runs (577 atoms): 63 to 252 s each on one H100.", "relaxations with a learned potential, and not DFT, 15 runs (577 atoms): 5 to 22 s each on one shared H100.", "r²SCAN relaxation of the host after the guest has left, in the dipole's cell, with a search for lower electronic states, in our DFT code (576 atoms): 34 s on one H100.", "HSE06 single point of the defect in the dipole's cell, with a search for lower electronic states, in our DFT code, 3 runs (577 atoms): 99 to 361 s each on one H100.", "HSE06 single point of the host alone in the dipole's cell, with a search for lower electronic states, in our DFT code (576 atoms): 66 s on one H100.", "r²SCAN relaxation of carriers that the clean core traps, in the dipole's cell, with a search for lower electronic states, in our DFT code, 2 runs (576 atoms): 34 to 206 s each on one H100.", "HSE06 single point of carriers that the clean core traps, in the dipole's cell, with a search for lower electronic states, in our DFT code (576 atoms): 61 s on one H100.", "dielectric-dependent r²SCAN hybrid single point of the defect in the dipole's cell, with a search for lower electronic states, in our DFT code (577 atoms): 127 s on one H100.", "dielectric-dependent r²SCAN hybrid single point of the host alone in the dipole's cell, with a search for lower electronic states, in our DFT code (576 atoms): 89 s on one H100.", "r²SCAN relaxation of the host alone in the perfect supercell, with a search for lower electronic states, in our DFT code (576 atoms): 31 s on one H100.", "r²SCAN relaxation of the defect in the perfect supercell, with a search for lower electronic states, in our DFT code, 17 runs (577 atoms): 63 to 155 s each on one H100.", "HSE06 single point of the defect in the perfect supercell, with a search for lower electronic states, in our DFT code, 3 runs (577 atoms): 102 to 324 s each on one H100.", "HSE06 single point of the host alone in the perfect supercell, with a search for lower electronic states, in our DFT code (576 atoms): 67 s on one H100.", "dielectric-dependent r²SCAN hybrid single point of the defect in the perfect supercell, with a search for lower electronic states, in our DFT code (577 atoms): 118 s on one H100.", "dielectric-dependent r²SCAN hybrid single point of the host alone in the perfect supercell, with a search for lower electronic states, in our DFT code (576 atoms): 93 s on one H100."]}